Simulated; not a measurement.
{"formula": "Ba2Au6GaSi", "space_group": "Fm-3m", "property": "relaxed structure and formation energy", "method": {"name": "r²SCAN", "program": "our DFT code", "known_error": "On alloys and other crystals with few anions or none in our tests, it missed measured formation enthalpies by 0.05 eV per atom and volumes by 1.5% on average. Its competing phases and elements may have used any of our builds. Put on one zero, their energies agreed within 0.13 meV per atom in nine of ten, but about one magnetic run in fifty ended in another state."}, "notes": ["A learned potential took the relaxation's first steps, and DFT finished it. No distortion of lower symmetry was looked for, except any that an order of spins or orbitals brings, so the crystal may be unstable against one.", "The values with spin–orbit coupling rest on a further run, with no atom moved. All the others leave it out. In our tests on six compounds, our DFT code and VASP differed by 0.01 eV per atom on average in the coupling's effect on the formation energy.", "The hull is built from a list of measured and predicted phases of these elements, in the same method. Most of those were relaxed by a learned potential and then loosely by DFT, which in a few left the potential's cell as it was.", "In our tests the cohesive energies of 22 transition metals missed by 0.4 eV per atom on average, and a compound carries its elements' errors in proportion.", "The states at the Fermi level are averaged over about 0.1 eV.", "The formation energy is relative to bcc Ba, fcc Au, α-Ga and diamond Si.", "Our list of phases has no other structure of this formula, so none was compared."], "structure": {"cell": {"a": 9.962}, "sites": [["Ba", "8c", 0.25, 0.25, 0.25], ["Au", "24e", 0.2545, 0, 0], ["Ga", "4a", 0, 0, 0], ["Si", "4b", 0.5, 0.5, 0.5]], "relaxed_in": "r²SCAN", "before_relaxation": {"source": "a calculated one from the Alexandria database", "space_group": "Fm-3m", "cell": {"a": 10.067}, "sites": [["Ba", "8c", 0.25, 0.25, 0.25], ["Au", "24e", 0.2549, 0, 0], ["Ga", "4a", 0, 0, 0], ["Si", "4b", 0.5, 0.5, 0.5]]}}, "values": {"formation_energy_eV_per_atom": -0.532, "energy_above_hull_meV_per_atom": 92, "cohesive_energy_eV_per_atom": 3.74, "band_gap_eV": 0.0, "states_at_fermi_level_per_eV_per_atom": 0.25, "unenhanced_sommerfeld_coefficient_mJ_per_K2_per_mol_of_atoms": 0.59, "density_g_per_cm3": 10.44, "volume_Å3_per_atom": 24.71, "magnetic_order": "none", "formation_energy_with_spin_orbit_eV_per_atom": -0.513, "band_gap_with_spin_orbit_eV": 0.0, "states_at_fermi_level_with_spin_orbit_per_eV_per_atom": 0.26, "dimensions_of_bonding": 3, "is_polar": false, "nearest_neighbours_Å": {"Au–Si": 2.45, "Au–Ga": 2.54, "Ba–Au": 3.52}, "neighbours": {"Ba": "12 Au at 3.52 Å [cuboctahedron]", "Au": "1 Si at 2.45 Å, 1 Ga at 2.54 Å (Si–Au–Ga 180°), 4 Au at 3.46 Å and 4 Ba at 3.52 Å", "Ga": "6 Au at 2.54 Å [octahedron]", "Si": "6 Au at 2.45 Å [octahedron]"}, "lowest_mixture_of_other_formulas": [{"formula": "BaAu3Ga", "space_group": "P4/nmm", "share_of_atoms": 0.5, "formation_energy_eV_per_atom": -0.636, "structure_is_from": "our own calculations"}, {"formula": "BaAu3Si", "space_group": "P4/nmm", "share_of_atoms": 0.5, "formation_energy_eV_per_atom": -0.612, "structure_is_from": "OQMD"}], "energy_above_that_mixture_meV_per_atom": 92}, "notes_on_the_results": {"notes": ["No lower state came from starting with parallel spins."]}, "run_times": {"relaxation_and_ground_state": ["The learned potential PET-MAD, first guess at the structure, which DFT may not use (10 atoms): 19 s on 4 vCPUs (AMD EPYC).", "Our DFT code, r²SCAN single point, 5 runs (10 atoms): from 7 s (5×5×5 k-mesh, light settings) to 17 s (4×4×4 k-mesh, spin-polarised) on 4 vCPUs, summing to 55 s.", "Our DFT code, r²SCAN relaxation (10 atoms, 6×6×6 k-mesh, 5 steps): 15 s on 4 vCPUs (AMD EPYC).", "Our DFT code, r²SCAN single point with band energies (10 atoms, 6×6×6 k-mesh, bands at 45 k-points): 18 s on 4 vCPUs (AMD EPYC).", "Our DFT code, r²SCAN single point with density of states (10 atoms, 4×4×4 k-mesh, 8×8×8 k-mesh for the density of states): 17 s on 4 vCPUs (Intel Xeon).", "Our DFT code, r²SCAN+SOC single point with density of states (10 atoms, 4×4×4 k-mesh, 8×8×8 k-mesh for the density of states): 13 s on 16 vCPUs (Intel Xeon).", "Together these used 12 vCPU-minutes."]}}